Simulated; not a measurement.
{"formula": "BaInAl", "space_group": "C2/m", "property": "plasma frequency and Fermi velocity", "method": {"name": "r²SCAN", "program": "The DFT code and BoltzTraP2 26.3.1", "known_error": "In our tests on 28 metals, its plasma frequencies missed the measured ones by 13% in the median and were mostly too high, most of all in the magnets Fe and FeSn, at 1.7 and 2.6 times the measured."}, "notes": ["BoltzTraP2 interpolated the bands from 6689 irreducible k-points. The sums over the Fermi surface are at 300 K, without spin–orbit coupling. The plasma frequency is Drude's, unscreened. All electrons are taken to have one mean free path λ, which isn't calculated. Correlations that make electrons heavier are left out."], "structure": {"cell": {"a": 11.757, "b": 5.106, "c": 8.259, "beta": 133.55}, "sites": [["Ba", "4i", 0.2484, 0, 0.1923], ["In", "4i", 0.4224, 0, 0.7551], ["Al", "4i", 0.0697, 0, 0.4183]], "relaxed_in": "r²SCAN", "starting_structure": "a calculated one from the Alexandria database"}, "values": {"plasma_frequency_eV": 2.02, "rms_fermi_velocity_1e5_m_per_s": 5.9, "resistivity_times_mean_free_path_1e-16_ohm_m2": 76.4, "lowest_plasma_frequency_eV": 1.56, "highest_plasma_frequency_eV": 2.51, "resistivity_times_mean_free_path_along_best_axis_1e-16_ohm_m2": 52.7, "resistivity_times_mean_free_path_along_worst_axis_1e-16_ohm_m2": 114}, "ground_state": {"method": "r²SCAN", "program": "dft", "energy_above_hull_meV_per_atom": 10, "magnetic_order": "none"}, "notes_on_the_results": {"notes": ["The plasma frequency is 2.51 eV along b, 1.86 at 9° from c and 1.56 at 9° from the normal to the bc plane, with a root mean square of 2.02. On their own k-mesh, these sums have 0.13 states per eV and atom at the Fermi level.", "The resistivity times λ is 52.7 × 10⁻¹⁶ Ω m² along b, 86.6 at 9° from c and 114 at 9° from the normal to the bc plane, with a harmonic mean of 76.4."]}, "run_times": {"this_property": ["r²SCAN single point with band energies (6 atoms, 256 k-points, bands at 112 k-points): 18 s on 4 vCPUs (AMD EPYC).", "r²SCAN single point with band energies, 9 runs (6 atoms, 256 k-points): from 7 s (bands at 328 k-points) to 31 s (bands at 3,345 k-points) on 16 vCPUs, summing to 2.5 min.", "BoltzTraP2, band interpolation and Boltzmann transport, 4 runs (6 atoms, 4 bands): from 3 s (112 irreducible k-points) to 29 s (2,461 irreducible k-points) on 4 vCPUs, summing to 42 s.", "BoltzTraP2, band interpolation and Boltzmann transport (6 atoms, 4 bands, 6,689 irreducible k-points): 1.8 min on 32 vCPUs (Intel Xeon).", "Together these used 1.7 vCPU-hours."]}}